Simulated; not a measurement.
{"formula": "Tl6IBr3F2", "space_group": "C2/m", "property": "relaxed structure and formation energy", "method": {"name": "r²SCAN+rVV10", "program": "our DFT code"}, "notes": ["The values with spin–orbit coupling rest on a further run, with no atom moved. All the others leave it out. In our tests on six compounds, our DFT code and VASP differed by 0.01 eV per atom on average in the coupling's effect on the formation energy.", "The hull is built from a list of measured and predicted phases of these elements, in the same method. Most of those were relaxed by a learned potential and then loosely by DFT, which in a few left the potential's cell as it was.", "Without spin–orbit coupling, which lowers free atoms of Tl, Pb, Bi and Po, the cohesive energy is too high.", "A label such as Tl1 counts that element's sites, in the structure's order.", "Our list of phases has no other structure of this formula, so none was compared.", "Without spin–orbit coupling, the gap in r²SCAN+rVV10 of a halide of Tl or Pb is typically about 10% too narrow.", "With spin–orbit coupling a gap in r²SCAN+rVV10 is usually too narrow, so it needn't be nearer the real one than the gap without."], "caution": "Some of these results are doubtful; see the notes after them.", "structure": {"cell": {"a": 17.92, "b": 4.927, "c": 7.951, "beta": 95.11}, "sites": [["Tl", "4i", 0.1904, 0, 0.0627], ["Tl", "4i", 0.1859, 0, 0.5562], ["Tl", "4i", 0.4441, 0, 0.7204], ["I", "2a", 0, 0, 0], ["Br", "2c", 0, 0, 0.5], ["Br", "4i", 0.3644, 0, 0.2477], ["F", "4i", 0.282, 0, 0.7954]], "relaxed_in": "r²SCAN+rVV10", "before_relaxation": {"source": "a calculated one from the Alexandria database", "space_group": "C2/m", "cell": {"a": 21.057, "b": 4.574, "c": 8.822, "beta": 103.24}, "sites": [["Tl", "4i", 0.1738, 0, 0.1103], ["Tl", "4i", 0.1853, 0, 0.5764], ["Tl", "4i", 0.449, 0, 0.7027], ["I", "2a", 0, 0, 0], ["Br", "2c", 0, 0, 0.5], ["Br", "4i", 0.3309, 0, 0.167], ["F", "4i", 0.3088, 0, 0.6622]]}}, "values": {"formation_energy_eV_per_atom": -1.159, "energy_above_hull_meV_per_atom": 69, "cohesive_energy_eV_per_atom": 2.97, "band_gap_eV": 2.03, "gap_is_direct": true, "least_direct_gap_eV": 2.03, "density_g_per_cm3": 7.75, "volume_Å3_per_atom": 29.14, "magnetic_order": "none", "formation_energy_with_spin_orbit_eV_per_atom": -1.077, "band_gap_with_spin_orbit_eV": 1.79, "least_direct_gap_with_spin_orbit_eV": 1.79, "dimensions_of_bonding": 3, "is_polar": false, "nearest_neighbours_Å": {"Tl–F": 2.45, "Tl–Br": 3.09, "Tl–I": 3.4}, "neighbours": {"Tl1": "3 F (2 at 2.74 and 1 at 2.80 Å), 3 Br (1 at 3.33 and 2 at 3.56 Å), 1 I at 3.40 Å and 2 Tl at 3.46 Å", "Tl2": "1 F at 2.45 Å and 3 Br (2 at 3.09 and 1 at 3.32 Å) [TlFBr₃, all to one side, with angles of 75, 80, 106 and 137°]", "Tl3": "1 F at 3.02 Å, 3 Br (2 at 3.23 and 1 at 3.42 Å) and 2 I at 3.41 Å [1 more Br at 3.90 Å]", "I": "6 Tl (2 at 3.40 and 4 at 3.41 Å)", "Br1": "6 Tl (4 at 3.23 and 2 at 3.32 Å)", "Br2": "6 Tl at 3.09 to 3.56 Å", "F": "5 Tl at 2.45 to 3.02 Å"}, "lowest_mixture_of_other_formulas": [{"formula": "TlBr", "space_group": "Pm-3m", "share_of_atoms": 0.5, "formation_energy_eV_per_atom": -0.954, "structure_is_from": "the Materials Project"}, {"formula": "TlF", "space_group": "Pbcm", "share_of_atoms": 0.333, "formation_energy_eV_per_atom": -1.889, "structure_is_from": "the Materials Project"}, {"formula": "TlI", "space_group": "Cmcm", "share_of_atoms": 0.167, "formation_energy_eV_per_atom": -0.724, "structure_is_from": "the Materials Project"}], "energy_above_that_mixture_meV_per_atom": 69}, "notes_on_the_results": {"notes": ["DFT reaches this structure both by itself and after a learned potential has taken the relaxation's first steps. No distortion of lower symmetry was looked for, except any that an order of spins or orbitals brings, so the crystal may be unstable against one.", "The crystal's relaxation moved far from the starting structure.", "Through its 1 I, 3 Br and 3 F, Tl1 shares faces with 3 Tl, edges with 8 Tl, and corners with 5 Tl. Through its 3 Br and 1 F, Tl2 shares a face with 1 Tl, edges with 4 Tl, and corners with 8 Tl (Tl–Br/F–Tl 74 to 180°). Through its 2 I, 3 Br and 1 F, Tl3 shares edges with 10 Tl, and corners with 9 Tl (Tl–Br/F/I–Tl 74 to 180°).", "The formation energy is relative to hcp Tl, solid I₂, solid Br₂ and F₂ molecules.", "No moments survive from a start with parallel spins.", "The band gap is direct, at the zone-boundary point k = (0.5, 0.5, 0). Here k is in the reciprocal axes of the conventional cell."], "on_the_method": {"known_error": "On compounds with a large volume per atom in our tests, it missed measured formation enthalpies by 0.06 eV per atom and volumes by 1.7% on average. Its competing phases and elements may have used any of our builds. Put on one zero, their energies agreed within 0.13 meV per atom in nine of ten, but about one magnetic run in fifty ended in another state."}}, "run_times": {"relaxation_and_ground_state": ["The learned potential PET-MAD, first guess at the structure, which DFT may not use (12 atoms): 12 s on 4 vCPUs (Intel Xeon).", "Our DFT code, r²SCAN+rVV10 single point, 3 runs (12 atoms): from 16 s (25 k-points) to 28 s (30 k-points, spin-polarised) on 4 vCPUs (Intel Xeon), summing to 68 s.", "Our DFT code, r²SCAN+rVV10 relaxation, 5 runs (12 atoms): from 4 s (25 k-points, 3 steps) to 35 s (30 k-points, 18 steps) on 16 vCPUs (Intel Xeon), summing to 1.8 min.", "Our DFT code, r²SCAN+rVV10 relaxation (12 atoms, 15 k-points, 6 steps): 24 s on 4 vCPUs (Intel Xeon).", "Our DFT code, r²SCAN+rVV10 single point with band energies, 2 runs (12 atoms, 30 k-points): 4 s (bands at 31 k-points) and 13 s (bands at 80 k-points) on 16 vCPUs.", "Our DFT code, r²SCAN+rVV10+SOC single point with band energies, 2 runs (12 atoms, 25 k-points): 13 s (bands at 8 k-points) and 13 s (with a search for the band edges over many further k-points) on 16 vCPUs (Intel Xeon).", "Together these used 47 vCPU-minutes."]}}